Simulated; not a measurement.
{"formula": "Ca2Ni3ZnAs4", "space_group": "P-4m2", "property": "optical response and colour of a metal", "method": {"name": "r²SCAN", "program": "dft", "known_error": "In our tests on 21 metals, its reflectance near 633 nm missed the measured one by 4 percentage points in the median, but by 19 to 28 in copper, TiN and AuAl₂, and in an earlier test by 38 in VN."}, "notes": ["The spectrum is that of independent particles, without local fields or spin–orbit coupling. The free electrons' damping isn't calculated, but taken as 0.1 eV. The transitions between bands are smeared by 0.1 eV, and their lifetimes, which would smooth peaks and dips, are left out.", "A reflectance is a flat surface's at normal incidence, and the colour is that of its mirror reflection in daylight. They and ε are means over polarisations. The film is free-standing and has that mean ε, and the sunlight is AM1.5G. The sphere is far smaller than the wavelength, and a value for a range is a mean over photon energy. The dip is the lowest clear local minimum from 390 to 750 nm, and its place is only rough.", "The lowest plasmon is taken as the first energy at which ε₁ rises through zero with an ε₂ under 2, or under 5 if that zero is sharp. The strongest peak of energy loss can lie far higher. Over 8 eV ε₁ often grazes zero, so the plasmon can be many eV wide, and another zero could have counted. Its energy hasn't been tested against measurement."], "values": {"unscreened_plasma_energy_of_free_electrons_eV": 3.66, "least_unscreened_plasma_energy_over_polarisations_eV": 2.56, "polarisation_of_plasmon_and_onset": "across c", "lowest_plasmon_eV": 16.59, "interband_onset_eV": null, "reflectance_percent": {"450 nm": 37, "550 nm": 30, "633 nm": 36, "650 nm": 39}, "permittivity_at_633_nm": {"ε1": -0.04, "ε2": 6.5}, "dip_in_reflectance": {"wavelength_nm": 570, "reflectance_percent": 29}, "interband_ε2": {"0.5 eV": 65, "0.75 eV": 45, "1 eV": 28, "1.25 eV": 15, "1.5 eV": 11, "2 eV": 6.0, "3 eV": 10, "5 eV": 9.0}, "plasmonic_quality_−ε1/ε2_at_633_nm": 0.01, "colour_CIELAB": {"L*": 63, "a*": 5, "b*": -7, "C*": 9}, "sunlight_absorbed_by_an_opaque_piece_percent": 48, "daylight_through_a_10_nm_film_percent": 50, "width_of_hyperbolic_range_eV": 0.0, "absorption_of_a_small_sphere_in_water_um2_per_um3": {"400 to 700 nm": 18, "700 to 1350 nm": 9.6}, "mean_interband_ε2_from_800_to_2500_nm": 29}, "structure": {"cell": {"a": 4.137, "c": 9.841}, "sites": [["Ca", "2g", 0, 0.5, 0.2587], ["Ni", "1a", 0, 0, 0], ["Ni", "2g", 0, 0.5, 0.6173], ["Zn", "1b", 0.5, 0.5, 0], ["As", "1c", 0.5, 0.5, 0.5], ["As", "1d", 0, 0, 0.5], ["As", "2g", 0, 0.5, 0.8562]], "relaxed_in": "r²SCAN", "starting_structure": "a calculated one from the Alexandria database"}, "ground_state": {"method": "r²SCAN", "program": "dft", "energy_above_hull_meV_per_atom": 52, "magnetic_order": "none"}, "notes_on_the_results": {"notes": ["The free electrons' plasma energy is 3.66 eV (4.1 across c and 2.6 along c). The plasmon is given for light polarised across c, where the crystal conducts best. That polarisation's ε₁ first rises through zero at 2.04 eV, but with an ε₂ of 6.4 that is too damped to count as a plasmon. The lowest zero that is sharp, or has little loss, is the plasmon at 16.59 eV.", "Up to 8 eV, the mean ε₂ of the transitions between bands has local peaks of 11 at 3.8 eV and 9.3 at 5.8 eV. For light polarised across c, the ε₂ of the transitions between bands is already over 1 at 0.3 eV, the lowest energy that is looked at, so no onset is given. A clear window, in which it stays under 1 just above the plasmon, is looked for only where the plasmon lies under 5 eV.", "At 633 nm, by axis, ε is −1.4 + 6.9i across c and 2.6 + 5.5i along c. Depending on the polarisation, it reflects 41% across c and 26% along c, a contrast of 15 points.", "Between 0.5 and 5 eV, a small sphere of it in water absorbs with its most prominent peak at 1.91 eV, where its cross-section for each volume is 25 μm² per μm³ and ε is −2.1 + 7.3i for the polarisation that absorbs most. By 5 eV that cross-section has risen further, to 55. The sphere's plasmon needs ε₁ near −3.5 and a small ε₂.", "From 5.61 eV to 6.20 eV, ε₁ is negative for one polarisation and positive for another, and that is the widest of several such stretches. But to count as hyperbolic it has to be larger in size than ε₂ in both, and no such range is 0.05 eV wide. Within that stretch it comes nearest at 5.89 eV, where ε is −1.4 + 9.3i across c and 1.4 + 9.2i along c."]}, "run_times": {"this_property": ["r²SCAN single point with independent-particle optics (10 atoms, 384 k-points, 192-point k-mesh for the optics, 150 bands, k·p interpolation between the k-points): 1.9 min on 4 vCPUs (AMD EPYC)."]}}